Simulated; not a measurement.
{"formula": "HfZrNi2Ge4", "space_group": "P4mm", "property": "magnetic ground state among collinear orders", "method": {"name": "r²SCAN", "program": "dft", "known_error": "On metals of V to Ni other than oxides and halides in our tests, it told rightly whether a magnet has a net moment or is an antiferromagnet in 82 of 96, made strong magnets' net moments 14% too large on average, and gave moments to 13 of 22 that have no magnetic order. Its competing phases and elements may have used any of our builds. Put on one zero, their energies agreed within 0.13 meV per atom in nine of ten, but about one magnetic run in fifty ended in another state."}, "notes": ["The moments are spins alone, and a site's is that within a sphere whose radius is about 0.4 of its atom's shortest bond.", "The values with spin–orbit coupling rest on a further run, with no atom moved and the spins started along c. All the others leave it out.", "The polarisation is averaged over about 0.1 eV.", "Moments that are too large can reverse the polarisation's sign, as they do in iron.", "In our tests r²SCAN made most magnetic metals' net moments too large, a few by over half. A weak moment can be several times too large, and even a large one may not be real."], "caution": "Some of these results are doubtful; see the notes after them.", "structure": {"cell": {"a": 3.772, "c": 8.978}, "sites": [["Hf", "1a", 0, 0, 0], ["Zr", "1b", 0.5, 0.5, 0.4843], ["Ni", "2c", 0.5, 0, 0.7463], ["Ge", "1a", 0, 0, 0.5839], ["Ge", "1b", 0.5, 0.5, 0.9075], ["Ge", "2c", 0.5, 0, 0.2409]], "relaxed_in": "r²SCAN", "starting_structure": "a calculated one from the Open Quantum Materials Database"}, "values": {"magnetic_order": "ferromagnetic", "kind_of_order_is_decided_in_this_method": false, "net_moment_μB_per_formula_unit": 1.09, "magnetisation_T": 0.1, "site_moments_μB": {"Hf": 0.04, "Zr": 0.06, "Ni": 0.47}, "spin_polarisation_at_fermi_level_percent": 7, "with_spin_orbit": {"sizes_of_spin_moments_μB": {"Ni": 0.42}, "net_spin_moment_μB_per_formula_unit": 0.93}, "without_it_on_the_same_k_points": {"sizes_of_spin_moments_μB": {"Ni": 0.43}, "net_spin_moment_μB_per_formula_unit": 0.96}, "list_of_orders": [{"order": "spins opposed in none of the Ni–Ni pairs at 2.66 Å and all at 8.99 Å", "energy_meV_per_magnetic_atom": -0.6}, {"order": "parallel spins", "energy_meV_per_magnetic_atom": 0}, {"order": "spins opposed in none of the Ni–Ni pairs at 2.66 Å and half at 8.99 Å", "energy_meV_per_magnetic_atom": 2.0}, {"order": "no moments", "energy_meV_per_magnetic_atom": 10.6}]}, "ground_state": {"method": "r²SCAN", "program": "dft", "energy_above_hull_meV_per_atom": 69}, "notes_on_the_results": {"notes": ["By their coarse meshes of k-points, the list's energies can be several meV off.", "The magnetic order is undecided, since the lowest states are too close to rank with confidence. One of them has opposed spins and no net moment, and the values are for another. DFT often gives a metal weak moments that the real one lacks, so this one's may not be real.", "This is the lowest state found from 11 collinear starts. The list's distances and energies, per Ni, are from rougher runs with fewer k-points, on the structure relaxed from parallel spins. With the two compared states relaxed and with the full k-points, the best other state lies 0.5 meV per Ni higher. The list leaves out further states, from +10.6 up."]}}